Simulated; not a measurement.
{"series": "A film of a tetragonal (P4mm) perovskite-type crystal (001), 17 cation planes thick, ending in AO, at −3% strain, between RuO₂-ended SrRuO₃(001) electrodes", "what_changes": "the film", "about": "These values are gathered from the members' own records, and the series may have further members that aren't given here. A pair of members is compared in the methods that have both. The methods disagree on it if two put it in opposite orders, each by more than any stated margin, and it's otherwise too close to tell if one is within that margin. Signs are counted likewise. A percentage is null where the mean size is within the margin. Agreement between methods doesn't show that they're right.", "quantities": [{"quantity": "the electron barrier at the top electrode, with the polarisation pointing towards it, with HSE06's band edges, in eV", "methods_and_checks": ["Each is a shorted, periodic stack at 0 K, relaxed in r²SCAN+rVV10 in VASP from one domain, with interfaces that the learned potential PET-MAD proposed. The other methods are single points on that structure. The electrodes are strained onto the film, by amounts and in cells that can differ between members. An alloy is one ordered arrangement. A stack with an electrode of pure Fe, Co or Ni has collinear spin, and any other has no spin, even if it's magnetic. A barrier is the distance from the Fermi level to the film's band edge, extrapolated to its outermost cations along the straight line of the electrostatic potential at its middle's atoms, whose slope is the field. In a polar (001) fluorite that line is fitted with a tail from each face, which falls to 31% a plane, so its field is the one that the middle would have without the faces' distortions. The values with HSE06's edges are r²SCAN+rVV10's, moved by HSE06's shift of the edge in the film's bulk, so for one bulk their changes are r²SCAN+rVV10's own. These ideal interfaces miss our marks against measured ones, which are rough, oxidised and full of defects. Our 52 barriers with HSE06's edges are a mean of 0.6 eV (28%) off, counting three that we couldn't calculate as wholly wrong, and their changes between electrodes 0.47 eV (94%), with 71% of signs right. In GaN the Fermi level always came out too near the valence band, by up to 1.2 eV. In our own tests, HSE06 in the whole stack differed from its edges alone by a mean of 0.15 eV, and by up to 0.7 (25%). An electrode twice as thick moved two stacks' barriers by up to 0.07 eV (3%), and Quantum ESPRESSO matched VASP's PBEsol barriers to a mean of 0.01 eV (under 1%). Faces of nearly the same energy can have very different barriers, and the search can miss a lower one. Between HfO₂, Hf₀.₅Zr₀.₅O₂ and ZrO₂ on one electrode, beyond the usual shift between those films, 30% of the barriers differed by over 0.25 eV (14% of their mean), and the worst by 2.5 eV, which can reverse the change on switching. So such a difference may come from the face that was found, and not from the film or electrode."]}, {"quantity": "the electron barrier at the top electrode, with the polarisation pointing towards it, in eV", "methods_and_checks": ["Each is a shorted, periodic stack at 0 K, relaxed in r²SCAN+rVV10 in VASP from one domain, with interfaces that the learned potential PET-MAD proposed. The other methods are single points on that structure. The electrodes are strained onto the film, by amounts and in cells that can differ between members. An alloy is one ordered arrangement. A stack with an electrode of pure Fe, Co or Ni has collinear spin, and any other has no spin, even if it's magnetic. A barrier is the distance from the Fermi level to the film's band edge, extrapolated to its outermost cations along the straight line of the electrostatic potential at its middle's atoms, whose slope is the field. In a polar (001) fluorite that line is fitted with a tail from each face, which falls to 31% a plane, so its field is the one that the middle would have without the faces' distortions. These ideal interfaces miss our marks against measured ones, which are rough, oxidised and full of defects. Our 52 barriers with HSE06's edges are a mean of 0.6 eV (28%) off, counting three that we couldn't calculate as wholly wrong, and their changes between electrodes 0.47 eV (94%), with 71% of signs right. In GaN the Fermi level always came out too near the valence band, by up to 1.2 eV. In our own tests, HSE06 in the whole stack differed from its edges alone by a mean of 0.15 eV, and by up to 0.7 (25%). An electrode twice as thick moved two stacks' barriers by up to 0.07 eV (3%), and Quantum ESPRESSO matched VASP's PBEsol barriers to a mean of 0.01 eV (under 1%). Faces of nearly the same energy can have very different barriers, and the search can miss a lower one. Between HfO₂, Hf₀.₅Zr₀.₅O₂ and ZrO₂ on one electrode, beyond the usual shift between those films, 30% of the barriers differed by over 0.25 eV (14% of their mean), and the worst by 2.5 eV, which can reverse the change on switching. So such a difference may come from the face that was found, and not from the film or electrode."]}, {"quantity": "the electron barrier at the top electrode, with the polarisation pointing away from it, with HSE06's band edges, in eV", "methods_and_checks": ["Each is a shorted, periodic stack at 0 K, relaxed in r²SCAN+rVV10 in VASP from one domain, with interfaces that the learned potential PET-MAD proposed. The other methods are single points on that structure. The electrodes are strained onto the film, by amounts and in cells that can differ between members. An alloy is one ordered arrangement. A stack with an electrode of pure Fe, Co or Ni has collinear spin, and any other has no spin, even if it's magnetic. A barrier is the distance from the Fermi level to the film's band edge, extrapolated to its outermost cations along the straight line of the electrostatic potential at its middle's atoms, whose slope is the field. In a polar (001) fluorite that line is fitted with a tail from each face, which falls to 31% a plane, so its field is the one that the middle would have without the faces' distortions. The values with HSE06's edges are r²SCAN+rVV10's, moved by HSE06's shift of the edge in the film's bulk, so for one bulk their changes are r²SCAN+rVV10's own. These ideal interfaces miss our marks against measured ones, which are rough, oxidised and full of defects. Our 52 barriers with HSE06's edges are a mean of 0.6 eV (28%) off, counting three that we couldn't calculate as wholly wrong, and their changes between electrodes 0.47 eV (94%), with 71% of signs right. In GaN the Fermi level always came out too near the valence band, by up to 1.2 eV. In our own tests, HSE06 in the whole stack differed from its edges alone by a mean of 0.15 eV, and by up to 0.7 (25%). An electrode twice as thick moved two stacks' barriers by up to 0.07 eV (3%), and Quantum ESPRESSO matched VASP's PBEsol barriers to a mean of 0.01 eV (under 1%). Faces of nearly the same energy can have very different barriers, and the search can miss a lower one. Between HfO₂, Hf₀.₅Zr₀.₅O₂ and ZrO₂ on one electrode, beyond the usual shift between those films, 30% of the barriers differed by over 0.25 eV (14% of their mean), and the worst by 2.5 eV, which can reverse the change on switching. So such a difference may come from the face that was found, and not from the film or electrode."], "members": [{"member": "BaTiO₃", "note": "Its cell has 15 Å², with an electrode strained by up to 2%. It has doubts on the k-mesh, spin and carriers that may spill into the film in r²SCAN+rVV10.", "HSE06's edges on r²SCAN+rVV10's line-up": 1.73}, {"member": "PbTiO₃", "note": "Its cell has 14 Å², with an electrode strained by up to 4%. It has doubts on the k-mesh and spin. ", "HSE06's edges on r²SCAN+rVV10's line-up": 2.31}]}, {"quantity": "the electron barrier at the top electrode, with the polarisation pointing away from it, in eV", "methods_and_checks": ["Each is a shorted, periodic stack at 0 K, relaxed in r²SCAN+rVV10 in VASP from one domain, with interfaces that the learned potential PET-MAD proposed. The other methods are single points on that structure. The electrodes are strained onto the film, by amounts and in cells that can differ between members. An alloy is one ordered arrangement. A stack with an electrode of pure Fe, Co or Ni has collinear spin, and any other has no spin, even if it's magnetic. A barrier is the distance from the Fermi level to the film's band edge, extrapolated to its outermost cations along the straight line of the electrostatic potential at its middle's atoms, whose slope is the field. In a polar (001) fluorite that line is fitted with a tail from each face, which falls to 31% a plane, so its field is the one that the middle would have without the faces' distortions. These ideal interfaces miss our marks against measured ones, which are rough, oxidised and full of defects. Our 52 barriers with HSE06's edges are a mean of 0.6 eV (28%) off, counting three that we couldn't calculate as wholly wrong, and their changes between electrodes 0.47 eV (94%), with 71% of signs right. In GaN the Fermi level always came out too near the valence band, by up to 1.2 eV. In our own tests, HSE06 in the whole stack differed from its edges alone by a mean of 0.15 eV, and by up to 0.7 (25%). An electrode twice as thick moved two stacks' barriers by up to 0.07 eV (3%), and Quantum ESPRESSO matched VASP's PBEsol barriers to a mean of 0.01 eV (under 1%). Faces of nearly the same energy can have very different barriers, and the search can miss a lower one. Between HfO₂, Hf₀.₅Zr₀.₅O₂ and ZrO₂ on one electrode, beyond the usual shift between those films, 30% of the barriers differed by over 0.25 eV (14% of their mean), and the worst by 2.5 eV, which can reverse the change on switching. So such a difference may come from the face that was found, and not from the film or electrode."], "members": [{"member": "BaTiO₃", "note": "Its cell has 15 Å², with an electrode strained by up to 2%. It has doubts on the k-mesh, spin and carriers that may spill into the film in r²SCAN+rVV10.", "r²SCAN+rVV10": 1.32, "PBEsol": 0.96, "LDA": 0.91, "RPBE": 1.06, "TASK": 1.54}, {"member": "PbTiO₃", "note": "Its cell has 14 Å², with an electrode strained by up to 4%. It has doubts on the k-mesh and spin. ", "r²SCAN+rVV10": 1.75, "PBEsol": 1.41, "LDA": 1.35, "RPBE": 1.49, "TASK": 2.08}], "agreement": {"margin": 0.05, "all methods": {"on_each_member's_sign": {"agree": 2, "disagree": 0}, "on_each_pair's_order": {"agree": 1, "disagree": 0}}, "PBEsol against r²SCAN+rVV10": {"on_each_member's_sign": {"agree": 2, "disagree": 0}, "on_each_pair's_order": {"agree": 1, "disagree": 0}, "mean_difference": -0.35, "mean_absolute_difference_as_percent_of_the_mean_size": 22.8, "mean_absolute_difference_in_changes_between_members_as_percent_of_their_mean_size": 4.7}, "LDA against r²SCAN+rVV10": {"on_each_member's_sign": {"agree": 2, "disagree": 0}, "on_each_pair's_order": {"agree": 1, "disagree": 0}, "mean_difference": -0.405, "mean_absolute_difference_as_percent_of_the_mean_size": 26.4, "mean_absolute_difference_in_changes_between_members_as_percent_of_their_mean_size": 2.3}, "RPBE against r²SCAN+rVV10": {"on_each_member's_sign": {"agree": 2, "disagree": 0}, "on_each_pair's_order": {"agree": 1, "disagree": 0}, "mean_difference": -0.26, "mean_absolute_difference_as_percent_of_the_mean_size": 16.9, "mean_absolute_difference_in_changes_between_members_as_percent_of_their_mean_size": 0.0}, "TASK against r²SCAN+rVV10": {"on_each_member's_sign": {"agree": 2, "disagree": 0}, "on_each_pair's_order": {"agree": 1, "disagree": 0}, "mean_difference": 0.275, "mean_absolute_difference_as_percent_of_the_mean_size": 17.9, "mean_absolute_difference_in_changes_between_members_as_percent_of_their_mean_size": 25.6}}}, {"quantity": "the upward polarisation in the film's middle, as a share of the bulk's at the same strain, after relaxing from the upward state", "methods_and_checks": ["Each is a shorted, periodic stack at 0 K, relaxed in r²SCAN+rVV10 in VASP from one domain, with interfaces that the learned potential PET-MAD proposed. The other methods are single points on that structure. The electrodes are strained onto the film, by amounts and in cells that can differ between members. An alloy is one ordered arrangement. A stack with an electrode of pure Fe, Co or Ni has collinear spin, and any other has no spin, even if it's magnetic. The barriers' changes on switching also miss our mark. Eight are a mean of 0.7 eV (130%) from measured ones, which is worse than guessing no change. SrRuO₃'s screening length on BaTiO₃ is 2.1 and 3.4 times two measured ones. An electrode twice as thick moved two stacks' changes by 0.05 eV (14 and 10%). Faces of nearly the same energy can have very different barriers, and the search can miss a lower one. Between HfO₂, Hf₀.₅Zr₀.₅O₂ and ZrO₂ on one electrode, beyond the usual shift between those films, 30% of the barriers differed by over 0.25 eV (14% of their mean), and the worst by 2.5 eV, which can reverse the change on switching. So such a difference may come from the face that was found, and not from the film or electrode."], "members": [{"member": "BaTiO₃", "note": "Its cell has 15 Å², with an electrode strained by up to 2%. It has doubts on the k-mesh, spin and carriers that may spill into the film in r²SCAN+rVV10.", "r²SCAN+rVV10": 0.82}, {"member": "PbTiO₃", "note": "Its cell has 14 Å², with an electrode strained by up to 4%. It has doubts on the k-mesh and spin. ", "r²SCAN+rVV10": 0.9}]}, {"quantity": "the top electrode's electron barrier with the polarisation pointing away from it, less that with it pointing towards it, in eV", "methods_and_checks": ["Each is a shorted, periodic stack at 0 K, relaxed in r²SCAN+rVV10 in VASP from one domain, with interfaces that the learned potential PET-MAD proposed. The other methods are single points on that structure. The electrodes are strained onto the film, by amounts and in cells that can differ between members. An alloy is one ordered arrangement. A stack with an electrode of pure Fe, Co or Ni has collinear spin, and any other has no spin, even if it's magnetic. A barrier is the distance from the Fermi level to the film's band edge, extrapolated to its outermost cations along the straight line of the electrostatic potential at its middle's atoms, whose slope is the field. In a polar (001) fluorite that line is fitted with a tail from each face, which falls to 31% a plane, so its field is the one that the middle would have without the faces' distortions. A cubic electrode on a perovskite starts from one registry in both polarities, and otherwise each polarity has its own lowest interfaces. A change in their bonding can outweigh the imperfect screening, and reverse the sign. The barriers' changes on switching also miss our mark. Eight are a mean of 0.7 eV (130%) from measured ones, which is worse than guessing no change. SrRuO₃'s screening length on BaTiO₃ is 2.1 and 3.4 times two measured ones. An electrode twice as thick moved two stacks' changes by 0.05 eV (14 and 10%). Faces of nearly the same energy can have very different barriers, and the search can miss a lower one. Between HfO₂, Hf₀.₅Zr₀.₅O₂ and ZrO₂ on one electrode, beyond the usual shift between those films, 30% of the barriers differed by over 0.25 eV (14% of their mean), and the worst by 2.5 eV, which can reverse the change on switching. So such a difference may come from the face that was found, and not from the film or electrode."], "members": [{"member": "BaTiO₃", "note": "Its cell has 15 Å², with an electrode strained by up to 2%. It has doubts on the k-mesh, spin and carriers that may spill into the film in r²SCAN+rVV10.", "r²SCAN+rVV10": 1.44, "PBEsol": 1.24, "LDA": 1.22, "RPBE": 1.3, "TASK": 1.58}, {"member": "PbTiO₃", "note": "Its cell has 14 Å², with an electrode strained by up to 4%. It has doubts on the k-mesh and spin. "}]}, {"quantity": "the top electrode's effective screening length, in Å", "methods_and_checks": ["Each is a shorted, periodic stack at 0 K, relaxed in r²SCAN+rVV10 in VASP from one domain, with interfaces that the learned potential PET-MAD proposed. The other methods are single points on that structure. The electrodes are strained onto the film, by amounts and in cells that can differ between members. An alloy is one ordered arrangement. A stack with an electrode of pure Fe, Co or Ni has collinear spin, and any other has no spin, even if it's magnetic. A barrier is the distance from the Fermi level to the film's band edge, extrapolated to its outermost cations along the straight line of the electrostatic potential at its middle's atoms, whose slope is the field. In a polar (001) fluorite that line is fitted with a tail from each face, which falls to 31% a plane, so its field is the one that the middle would have without the faces' distortions. The effective screening length is ε₀ times the barrier's change on switching, over the displacement field's. A cubic electrode on a perovskite starts from one registry in both polarities, and otherwise each polarity has its own lowest interfaces. A change in their bonding can outweigh the imperfect screening, and reverse the sign. The barriers' changes on switching also miss our mark. Eight are a mean of 0.7 eV (130%) from measured ones, which is worse than guessing no change. SrRuO₃'s screening length on BaTiO₃ is 2.1 and 3.4 times two measured ones. An electrode twice as thick moved two stacks' changes by 0.05 eV (14 and 10%). Faces of nearly the same energy can have very different barriers, and the search can miss a lower one. Between HfO₂, Hf₀.₅Zr₀.₅O₂ and ZrO₂ on one electrode, beyond the usual shift between those films, 30% of the barriers differed by over 0.25 eV (14% of their mean), and the worst by 2.5 eV, which can reverse the change on switching. So such a difference may come from the face that was found, and not from the film or electrode."], "members": [{"member": "BaTiO₃", "note": "Its cell has 15 Å², with an electrode strained by up to 2%. It has doubts on the k-mesh, spin and carriers that may spill into the film in r²SCAN+rVV10.", "r²SCAN+rVV10": 0.156}, {"member": "PbTiO₃", "note": "Its cell has 14 Å², with an electrode strained by up to 4%. It has doubts on the k-mesh and spin. "}]}, {"quantity": "the field along the polarisation, in MV/cm", "methods_and_checks": ["Each is a shorted, periodic stack at 0 K, relaxed in r²SCAN+rVV10 in VASP from one domain, with interfaces that the learned potential PET-MAD proposed. The other methods are single points on that structure. The electrodes are strained onto the film, by amounts and in cells that can differ between members. An alloy is one ordered arrangement. A stack with an electrode of pure Fe, Co or Ni has collinear spin, and any other has no spin, even if it's magnetic. A barrier is the distance from the Fermi level to the film's band edge, extrapolated to its outermost cations along the straight line of the electrostatic potential at its middle's atoms, whose slope is the field. In a polar (001) fluorite that line is fitted with a tail from each face, which falls to 31% a plane, so its field is the one that the middle would have without the faces' distortions. A cubic electrode on a perovskite starts from one registry in both polarities, and otherwise each polarity has its own lowest interfaces. A change in their bonding can outweigh the imperfect screening, and reverse the sign. The barriers' changes on switching also miss our mark. Eight are a mean of 0.7 eV (130%) from measured ones, which is worse than guessing no change. SrRuO₃'s screening length on BaTiO₃ is 2.1 and 3.4 times two measured ones. An electrode twice as thick moved two stacks' changes by 0.05 eV (14 and 10%). Faces of nearly the same energy can have very different barriers, and the search can miss a lower one. Between HfO₂, Hf₀.₅Zr₀.₅O₂ and ZrO₂ on one electrode, beyond the usual shift between those films, 30% of the barriers differed by over 0.25 eV (14% of their mean), and the worst by 2.5 eV, which can reverse the change on switching. So such a difference may come from the face that was found, and not from the film or electrode."], "members": [{"member": "BaTiO₃", "note": "Its cell has 15 Å², with an electrode strained by up to 2%. It has doubts on the k-mesh, spin and carriers that may spill into the film in r²SCAN+rVV10.", "r²SCAN+rVV10": -4.27, "PBEsol": -3.69, "LDA": -3.62, "RPBE": -3.86, "TASK": -4.68}, {"member": "PbTiO₃", "note": "Its cell has 14 Å², with an electrode strained by up to 4%. It has doubts on the k-mesh and spin. "}]}]}